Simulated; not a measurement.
{"formula": "BaV2O6·H2O", "space_group": "P2_12_12_1", "property": "relaxed structure and ground state", "method": {"name": "LDA", "program": "dft", "in_general": "The crystal is relaxed with density functional theory in a plane-wave PAW code, using LDA, the local density approximation, with spin. DFT starts from a learned potential's guess (PET-MAD or PET-OMat) where that lies near the starting structure, and from the starting structure too where the guess goes far. A few collinear magnetic orders are tried wherever a moment survives, and the relaxation keeps the starting symmetry unless such an order lowers it. All this is at 0 K, for perfectly ordered crystals, without zero-point energy, spin–orbit coupling, a Hubbard U or long-range dispersion forces.", "caveats": ["Its PAW files were made for PBE, and in tests two programs' LDA formation energies typically differed by 0.01 eV per atom, and by 0.02 in oxides."]}, "structure": {"cell": {"a": 7.23, "b": 8.847, "c": 9.486}, "sites": [["Ba", "4a", 0.2321, 0.1035, 0.4701], ["V", "4a", 0.0284, 0.771, 0.6766], ["V", "4a", 0.2147, 0.4934, 0.4891], ["O", "4a", 0.0052, 0.237, 0.656], ["O", "4a", 0.0482, 0.5927, 0.5911], ["O", "4a", 0.0934, 0.3762, 0.3897], ["O", "4a", 0.0973, 0.8571, 0.3451], ["O", "4a", 0.146, 0.6084, 0.0844], ["O", "4a", 0.1664, 0.3749, 0.8832], ["O", "4a", 0.2142, 0.8759, 0.6696], ["H", "4a", 0.0134, 0.866, 0.2615], ["H", "4a", 0.1585, 0.7578, 0.3378]], "relaxed_in": "LDA", "starting_structure": "one from the Crystallography Open Database (Avtamonova et al., Izvestiya Akademii Nauk SSSR, Neorganicheskie Materialy, 1988), to which we added H by geometry", "before_relaxation": {"space_group": "P2_12_12_1", "cell": {"a": 7.412, "b": 9.011, "c": 9.741}, "sites": [["Ba", "4a", 0.2448, 0.0999, 0.4794], ["V", "4a", 0.0343, 0.7667, 0.6771], ["V", "4a", 0.2296, 0.4954, 0.4953], ["O", "4a", 0.0089, 0.2387, 0.6584], ["O", "4a", 0.054, 0.5894, 0.5916], ["O", "4a", 0.118, 0.3785, 0.396], ["O", "4a", 0.125, 0.861, 0.321], ["O", "4a", 0.1341, 0.6052, 0.0925], ["O", "4a", 0.144, 0.3736, 0.8959], ["O", "4a", 0.2213, 0.8639, 0.6709], ["H", "4a", 0.0615, 0.8351, 0.2348], ["H", "4a", 0.1735, 0.7696, 0.3637]]}}, "values": {"volume_Å3_per_atom": 12.64, "density_g_per_cm3": 3.87, "formation_energy_eV_per_atom": -2.484, "band_gap_eV": 3.09, "least_direct_gap_eV": 3.13, "magnetic_order": "none"}, "notes_on_the_results": {"notes": ["Relaxed BaV₂O₆·H₂O: space group P2_12_12_1, 48 atoms in the primitive cell, 12.64 Å³ per atom, 3.87 g/cm³", "Neighbours: Ba has 10 O at 2.67 to 2.94 Å. V1 and V2 have 4 O at 1.63 to 1.78 Å [VO₄ tetrahedron, angles 105 to 115°]. O1, O5 and O7 have 1 V at 1.63 Å and 2 Ba at 2.68 to 2.91 Å. O2 has 2 V at 1.78 Å (138° apart) and 1 Ba at 2.93 Å. O3 has 1 H at 1.63 Å on another atom, 1 V at 1.65 Å and 2 Ba at 2.72 and 2.94 Å. O4 has 2 H at 0.99 and 1.00 Å (107° apart) and 1 Ba at 2.67 Å. O6 has 2 V at 1.76 and 1.78 Å (156° apart). H1 has 1 O at 1.00 Å, and faces 1 O at 1.63 Å (O–H···O 171°). H2 has 1 O at 0.99 Å, and faces 1 O at 1.78 Å (O–H···O 153°). The shortest V–V distance is 3.32 Å and Ba–V 3.46 Å.", "DFT ends in this structure both from the starting structure and from a learned potential's guess.", "Formation energy: −2.484 eV per atom, from bcc Ba (space group Im-3m), bcc V (space group Im-3m), O₂ molecules and H₂ molecules.", "Magnetism: no moments survive from a start with parallel spins.", "Band gap (LDA): 3.09 eV, indirect, from Γ to the zone-boundary point k = (0.5, 0.5, 0). The least direct gap is 3.13 eV, at Γ. Here k is in the reciprocal axes of the conventional cell."]}, "run_times": {"this_calculation": ["The learned potential PET-OMat, first guess at the structure, which DFT may not use (48 atoms): 13 s on 4 vCPUs (Intel Xeon).", "LDA single point (48 atoms, 16 k-points, spin-polarised): 1.9 min on 4 vCPUs (Intel Xeon).", "LDA single point, 2 runs (48 atoms): 17 s (72 k-points) and 24 s (3×3×3 k-mesh, spin-polarised) on 16 vCPUs (AMD EPYC).", "LDA relaxation, 2 runs (48 atoms): 14 s (12 k-points, 7 steps) and 35 s (16 k-points, 10 steps) on 16 vCPUs.", "LDA single point with band energies (48 atoms, 16 k-points, bands at 43 k-points): 23 s on 16 vCPUs (AMD EPYC).", "LDA single point with band energies (48 atoms, 16 k-points, bands at 8 k-points): 55 s on 4 vCPUs (Intel Xeon).", "Together these used 42 vCPU-minutes."]}}